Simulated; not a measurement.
{"formula": "Ba4SbAsO", "space_group": "I4mm", "property": "spin–orbit splittings at the band edges", "method": {"name": "r²SCAN with spin–orbit coupling", "program": "dft", "known_error": "In our tests on 11 semiconductors with no atom heavier than tellurium, r²SCAN's split-off energies were typically 5% under the measured ones (in Carrier and Wei, arXiv:cond-mat/0403409), while its gaps are usually too narrow, and its spin splittings have had only one test against measurement (Sakano et al., arXiv:1205.3005)."}, "notes": ["The bands, and so the gap, were made self-consistent with spin–orbit coupling, with no atom moved.", "Coordinates of k are in the reciprocal axes of the conventional cell.", "The remaining notes are on the crystal's structure and ground state.", "Without spin–orbit coupling, a narrow gap in r²SCAN+rVV10 of a compound of Sb, Te, Hg or Tl can be too wide as well as too narrow.", "With spin–orbit coupling a gap in r²SCAN+rVV10 is usually too narrow, so it needn't be nearer the real one than the gap without."], "values": {"r²SCAN_gap_without_the_coupling_eV": 0.96, "r²SCAN_gap_with_the_coupling_eV": 0.82, "valence_top_at": "zone-boundary point k = (0, 0, 1)", "conduction_bottom_at": "zone-boundary point k = (0, 0, 1)", "valence_spin_splitting_meV": 0, "valence_spin_splitting_coefficient_α_eV_Å": "under 0.05", "conduction_spin_splitting_meV": 0, "conduction_spin_splitting_coefficient_α_eV_Å": "under 0.05"}, "structure": {"cell": {"a": 5.152, "c": 18.189}, "sites": [["Ba", "2a", 0, 0, 0], ["Ba", "2a", 0, 0, 0.3555], ["Ba", "4b", 0, 0.5, 0.163], ["Sb", "2a", 0, 0, 0.8051], ["As", "2a", 0, 0, 0.5342], ["O", "2a", 0, 0, 0.1422]], "relaxed_in": "r²SCAN+rVV10", "starting_structure": "a calculated one from the Open Quantum Materials Database"}, "ground_state": {"method": "r²SCAN+rVV10", "program": "dft", "energy_above_hull_meV_per_atom": 0, "magnetic_order": "none"}, "notes_on_the_results": {"notes": ["Without the coupling, neither edge is a threefold level that lies clear of the other bands, so no split-off energy is given.", "Spins at the valence edge: the band's two branches lie within 1 meV of each other. Near the zone-boundary point k = (0, 0, 1) they have no splitting that is linear in k, or one with a coefficient under 0.05 eV Å.", "Spins at the conduction edge: the band's two branches lie within 1 meV of each other. Near the zone-boundary point k = (0, 0, 1) they have no splitting that is linear in k, or one with a coefficient under 0.05 eV Å. The fit gives about 0.017, which is too small to be resolved here."]}, "run_times": {"this_property": ["r²SCAN single point, 2 runs (7 atoms): 9 s (75 k-points) and 11 s (147 k-points) on 4 vCPUs (AMD EPYC).", "r²SCAN single point with band energies, 3 runs (7 atoms, 75 k-points): from 9 s (bands at 6 k-points) to 14 s (bands at 50 k-points) on 4 vCPUs (AMD EPYC), summing to 35 s.", "r²SCAN+SOC single point with band energies (7 atoms, 75 k-points, with a search for the band edges over many further k-points): 37 s on 16 vCPUs (AMD EPYC).", "Together these used 14 vCPU-minutes."]}}